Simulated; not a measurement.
{"formula": "FeV2O4", "space_group": "I4_1/a", "property": "a calculation that gave no result", "of": {"calculation": "a slab", "settings": {"faces": 3, "most_electrons": 3000, "hybrid_electrons": 1650, "states": true, "thickness": 12, "hybrid": true}, "face": "(0 0 1)", "cut": "1 of 2"}, "method": {"name": "a slab, for the crystal as relaxed in r²SCAN+U (U = 2.5 eV on Fe and 1 eV on V)", "program": "dft"}, "notes": ["Those differ slightly, which adds to the error of any difference between the runs, and can by itself fail a check.", "The remaining notes are on the crystal's structure and ground state.", "A non-collinear magnetic order, of which none was calculated, may be lower.", "In our tests on oxides, the gap in r²SCAN with a U missed measured ones by 0.5 eV on average, and was about as often too wide as too narrow.", "r²SCAN+U can choose the wrong magnetic order, or give one to a crystal that really has none.", "With a U, an order of the d orbitals can distort a crystal far more than it really does."], "caution": "The crystal's structure or ground state is in some doubt; see the notes after the results.", "structure": {"origin_choice": 2, "cell": {"a": 5.997, "c": 8.474}, "sites": [["Fe", "4a", 0, 0.25, 0.125], ["V", "8d", 0, 0, 0.5], ["O", "16f", 0.0079, 0.0209, 0.7363]], "relaxed_in": "r²SCAN+U (U = 2.5 eV on Fe and 1 eV on V)", "starting_structure": "a measured one from the Crystallography Open Database"}, "ground_state": {"method": "r²SCAN+U", "program": "dft", "energy_above_hull_meV_per_atom": 0, "magnetic_order": "ferrimagnetic"}, "notes_on_the_results": {"notes": ["The slab of (0 0 1) gave no values. A run needed more time or memory than it was given.", "The remaining notes are on the crystal's structure and ground state.", "The crystal's structure is within 0.1 Å of space group Fd-3m.", "The crystal's relaxation began in space group Fd-3m with 14 atoms in the primitive cell, and didn't keep that symmetry.", "The lowest calculated mixture of competing phases rests on the fitted energy of Fe, with which that metal's compounds are usually off by 0.1 eV for each of its atoms, and seldom by over 0.3. Alloys and other metal-rich compounds of Fe are left out in r²SCAN+U, and one of them might lower the mixture."]}, "run_times": {"this_calculation": ["The learned potential PET-OMat, first guess at the structure, which DFT may not use (14 atoms): 10 s on 4 vCPUs (Intel Xeon).", "The learned potential PET-OMat, screening and relaxations of candidate slabs, 3 runs (at most 96 atoms): from 2.1 min (1 face) to 7.4 min (13 faces) on 16 vCPUs, summing to 14 min.", "r²SCAN+U single point, 2 runs (70 atoms, 16 k-points, spin-polarised, cell with vacuum): 26 min to 1.8 h each on 32 vCPUs.", "r²SCAN+U single point, 11 runs (spin-polarised): from 13 s (14 atoms, 96 k-points) to 10 min (140 atoms, 15 k-points, cell with vacuum) on 16 vCPUs (AMD EPYC), summing to 26 min.", "r²SCAN+U single point (140 atoms, 16 k-points, spin-polarised, cell with vacuum): 7.2 min on 32 vCPUs (AMD EPYC).", "r²SCAN+U single point, out of memory, 3 runs (spin-polarised, cell with vacuum): from 12 s (140 atoms, 9 k-points) to 27 s (70 atoms, 100 k-points) on 32 vCPUs (AMD EPYC), summing to 59 s.", "r²SCAN+U single point, out of memory (70 atoms, 16 k-points, spin-polarised, cell with vacuum): 8 s on 16 vCPUs (AMD EPYC).", "r²SCAN+U relaxation in a fixed cell, 5 runs (spin-polarised): from 86 s (28 atoms, 40 k-points, 6 steps) to 19 min (84 atoms, 4 k-points, cell with vacuum, 19 steps) on 16 vCPUs (AMD EPYC), summing to 28 min.", "r²SCAN+U relaxation in a fixed cell, 2 runs (140 atoms, spin-polarised, cell with vacuum): 15 min (12 k-points, 7 steps) and 16 min (9 k-points, 9 steps) on 32 vCPUs (AMD EPYC).", "r²SCAN+U single point with band energies (140 atoms, 16 k-points, bands at 20 k-points, spin-polarised, cell with vacuum): 12 min on 32 vCPUs (AMD EPYC).", "r²SCAN+U single point with band energies (14 atoms, 48 k-points, bands at 1 k-point, spin-polarised): 17 s on 4 vCPUs (AMD EPYC).", "r²SCAN+U single point with band energies (140 atoms, 15 k-points, bands at 22 k-points, spin-polarised, cell with vacuum): 18 min on 16 vCPUs (AMD EPYC).", "HSE06 single point with band energies (14 atoms, 48 k-points, bands at 5 k-points, spin-polarised): 94 s on 16 vCPUs (AMD EPYC).", "HSE06 single point, with its SCF unconverged, 4 runs (84 atoms, spin-polarised, cell with vacuum): from 17 min (4 k-points) to 23 min (6 k-points) on 32 vCPUs (AMD EPYC), summing to 82 min.", "r²SCAN+U single point, with its SCF unconverged, 3 runs (70 atoms, 16 k-points, spin-polarised, cell with vacuum): 28 to 99 min each on 16 vCPUs (AMD EPYC), summing to 2.8 h.", "r²SCAN+U single point, with its SCF unconverged, 4 runs (spin-polarised, cell with vacuum): from 53 min to 2.7 h (both of those: 140 atoms, 9 k-points) on 32 vCPUs, summing to 7.5 h.", "r²SCAN+U relaxation in a fixed cell (84 atoms, 6 k-points, spin-polarised, cell with vacuum, 13 steps): 2.0 h on 16 vCPUs (AMD EPYC).", "Together these used 482 vCPU-hours."]}}